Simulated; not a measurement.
{"formula": "RbMgH3", "space_group": "P6_3/mmc", "property": "dielectric response", "method": {"name": "r²SCAN perturbation theory, at 0 K", "program": "dft", "known_error": "In our tests against measurements, in r²SCAN, electronic permittivities of main-group and closed-shell compounds were typically 4% too high (65 crystals), and static ones under 20 were 4% off (85, mostly measured at room temperature)."}, "notes": ["The indices and the reflectance, at normal incidence, hold well below the gap and above the vibrations, and the polarisability is by Clausius and Mossotti's relation. A single permittivity is a mean over directions, and the single index and the reflectance follow from the mean electronic permittivity. The principal indices are listed lowest first, and the birefringence is their spread.", "Tensors have x along a and y in the plane of a and b, and a Born tensor is that of the atom at its site's listed position, with a row for each direction of the field. An element's sites are numbered in the structure's order.", "The listed frequencies are harmonic, at Γ and transverse, with each degenerate set given once. Stability away from Γ wasn't calculated.", "The remaining notes are on the crystal's structure and ground state.", "The gap in r²SCAN is typically 20 to 30% too narrow, by our tests."], "values": {"static_permittivity": 7.92, "electronic_permittivity": 3.29, "ionic_permittivity": 4.63, "refractive_index": 1.81, "principal_refractive_indices": [1.812, 1.812, 1.817], "birefringence": 0.006, "reflectance_below_the_gap": 0.084, "electronic_polarisability_Å3_per_formula_unit": 7.37, "static_permittivity_tensor": [[7.85, 0, 0], [0, 7.85, 0], [0, 0, 8.06]], "electronic_permittivity_tensor": [[3.28, 0, 0], [0, 3.28, 0], [0, 0, 3.3]], "born_charges_e": [{"site": "Rb1", "mean": 1.02, "tensor": [[1.04, 0, 0], [0, 1.04, 0], [0, 0, 0.98]]}, {"site": "Rb2", "mean": 1.02, "tensor": [[1.03, 0, 0], [0, 1.03, 0], [0, 0, 1.01]]}, {"site": "Mg1", "mean": 2.0, "tensor": [[2.04, 0, 0], [0, 2.04, 0], [0, 0, 1.93]]}, {"site": "Mg2", "mean": 1.76, "tensor": [[1.69, 0, 0], [0, 1.69, 0], [0, 0, 1.92]]}, {"site": "H1", "mean": -0.92, "tensor": [[-0.79, 0, 0], [0, -0.93, 0], [0, 0, -1.03]]}, {"site": "H2", "mean": -0.97, "tensor": [[-0.82, 0, 0], [0, -1.16, -0.2], [0, -0.2, -0.94]]}], "infrared_active_frequencies_cm-1": [88, 94, 155, 174, 255, 259, 602, 643, 681, 761, 991, 1000, 1094, 1240], "permittivity_that_each_adds": [0.01, 0.0, 0.06, 0.09, 0.1, 0.01, 1.43, 1.38, 1.03, 0.21, 0.12, 0.03, 0.16, 0.01], "other_optical_frequencies_cm-1": [61, 64, 79, 83, 87, 91, 99, 100, 175, 183, 208, 216, 216, 262, 352, 358, 487, 524, 527, 537, 557, 597, 615, 662, 683, 708, 722, 789, 819, 842, 843, 853, 856, 880, 965, 1006, 1011, 1100, 1115, 1186, 1198, 1267, 1328, 1332], "highest_polar_longitudinal_frequency_cm-1": 1256}, "structure": {"cell": {"a": 5.885, "c": 14.271}, "sites": [["Rb", "2b", 0, 0, 0.25], ["Rb", "4f", "1/3", "2/3", 0.0956], ["Mg", "2a", 0, 0, 0], ["Mg", "4f", "1/3", "2/3", 0.654], ["H", "6h", 0.5239, 0.0478, 0.25], ["H", "12k", 0.166, 0.332, 0.5798]], "relaxed_in": "r²SCAN", "starting_structure": "a calculated one from the Materials Project"}, "ground_state": {"method": "r²SCAN", "program": "dft", "energy_above_hull_meV_per_atom": 0, "magnetic_order": "none"}, "notes_on_the_results": {"notes": ["Of the 4.63 that the ions add to the mean permittivity, 1.43 comes from the vibration at 602 cm⁻¹ (kinetic energy 97% H), 1.38 from that at 643 cm⁻¹ (93% H) and 1.03 from that at 681 cm⁻¹ (96% H). The polar vibrations' mean frequency, weighted by what each adds and taken over inverse squares, is 556 cm⁻¹. That leaves out those under 174 cm⁻¹, which together add only 0.07.", "The lowest optical vibration's kinetic energy is 89% Rb, and the highest one's 100% H.", "The structure's symmetry forbids piezoelectricity."]}, "run_times": {"this_property": ["r²SCAN DFPT Γ-point phonons, permittivity and Born charges with their ground state (30 atoms, 32 k-points, further k-points of its own for the field's response): 38 s on 16 vCPUs (AMD EPYC)."]}}